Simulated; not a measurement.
{"series": "GaN with 8 Sc on cation sites, in a cell of 48 formula units, as a film", "what_changes": "the strain", "about": "These values are gathered from the members' own records, and the series may have further members that aren't given here. A pair of members is compared in the methods that have both. The methods disagree on it if two put it in opposite orders, each by more than any stated margin, and it's otherwise too close to tell if one is within that margin. Signs are counted likewise. A percentage is null where the mean size is within the margin. Agreement between methods doesn't show that they're right.", "quantities": [{"quantity": "the wurtzite phase's gap, in eV", "methods_and_checks": ["DFT, from structures that the learned potential PET-MAD proposed. Each semilocal functional has its own relaxations, and any other method is a single point on those of r²SCAN+rVV10. A film is a bulk cell, strained from its own composition's stress-free wurtzite phase. The gap counts a defect's level. The nearest checks against measurements follow. The HSE06 gap, against AlScN, AlBN, AlYN and ZnMgO films: 12% off on 13 values (mark 10%); the changes are 39% off; 7 of 8 go the right way. This missed our marks."], "members": [{"member": "-3%", "r²SCAN+rVV10": 2.86, "r²SCAN": 2.86, "PBEsol": 2.39, "LDA": 2.61, "HSE06": 3.74}, {"member": "-2%", "r²SCAN+rVV10": 2.86, "r²SCAN": 2.86, "PBEsol": 2.39, "LDA": 2.61, "HSE06": 3.73}, {"member": "-1%", "r²SCAN+rVV10": 2.84, "r²SCAN": 2.84, "PBEsol": 2.38, "LDA": 2.6, "HSE06": 3.7}, {"member": "0%", "r²SCAN+rVV10": 2.71, "r²SCAN": 2.71, "PBEsol": 2.26, "LDA": 2.49, "HSE06": 3.56}, {"member": "1%", "r²SCAN+rVV10": 2.56, "r²SCAN": 2.56, "PBEsol": 2.11, "LDA": 2.34, "HSE06": 3.4}, {"member": "2%", "r²SCAN+rVV10": 2.4, "r²SCAN": 2.41, "PBEsol": 1.96, "LDA": 2.18, "HSE06": 3.24}, {"member": "3%", "r²SCAN+rVV10": 2.25, "r²SCAN": 2.25, "PBEsol": 1.82, "LDA": 2.03, "HSE06": 3.08}], "agreement": {"margin": 0.03, "all methods": {"on_each_member's_sign": {"agree": 7, "disagree": 0}, "on_each_pair's_order": {"agree": 18, "disagree": 0, "too_close_to_tell": 3}}, "r²SCAN against r²SCAN+rVV10": {"on_each_member's_sign": {"agree": 7, "disagree": 0}, "on_each_pair's_order": {"agree": 18, "disagree": 0, "too_close_to_tell": 3}, "mean_difference": 0.00143, "mean_absolute_difference_as_percent_of_the_mean_size": 0.1, "mean_absolute_difference_in_changes_between_members_as_percent_of_their_mean_size": 1.0}, "PBEsol against r²SCAN+rVV10": {"on_each_member's_sign": {"agree": 7, "disagree": 0}, "on_each_pair's_order": {"agree": 18, "disagree": 0, "too_close_to_tell": 3}, "mean_difference": -0.453, "mean_absolute_difference_as_percent_of_the_mean_size": 17.2, "mean_absolute_difference_in_changes_between_members_as_percent_of_their_mean_size": 6.3}, "LDA against r²SCAN+rVV10": {"on_each_member's_sign": {"agree": 7, "disagree": 0}, "on_each_pair's_order": {"agree": 18, "disagree": 0, "too_close_to_tell": 3}, "mean_difference": -0.231, "mean_absolute_difference_as_percent_of_the_mean_size": 8.8, "mean_absolute_difference_in_changes_between_members_as_percent_of_their_mean_size": 5.6}, "HSE06 against r²SCAN+rVV10": {"on_each_member's_sign": {"agree": 7, "disagree": 0}, "on_each_pair's_order": {"agree": 18, "disagree": 0, "too_close_to_tell": 3}, "mean_difference": 0.853, "mean_absolute_difference_as_percent_of_the_mean_size": 32.3, "mean_absolute_difference_in_changes_between_members_as_percent_of_their_mean_size": 7.6}}}, {"quantity": "the barrier to uniform reversal by the layered hexagonal structure, in meV per formula unit", "methods_and_checks": ["DFT, from structures that the learned potential PET-MAD proposed. Each semilocal functional has its own relaxations, and any other method is a single point on those of r²SCAN+rVV10. A film is a bulk cell, strained from its own composition's stress-free wurtzite phase. A barrier is its top over the starting state, so it leaves out the larger climb from any lower structure on the way. Barriers have no measured values. The nearest checks against measurements follow, for r²SCAN+rVV10. The steepest slope of a uniform reversal's energy against its polarisation, in stress-free cells, against alloy films' coercive fields: 4.0 times as large on 9 values (mark 50%). This missed our marks. In clamped AlScN it's 6 times. Films switch by nuclei and moving walls. That slope's relative changes, against those of coercive fields: the changes are 39% off; 12 of 14 go the right way. This met our marks."], "members": [{"member": "-3%", "r²SCAN+rVV10": 605.1, "r²SCAN": 583.0, "PBEsol": 570.2, "LDA": 601.7, "HSE06": 589.3}, {"member": "-2%", "r²SCAN+rVV10": 567.0, "r²SCAN": 550.9, "PBEsol": 537.3, "LDA": 565.8, "HSE06": 560.3}, {"member": "-1%", "r²SCAN+rVV10": 506.9, "r²SCAN": 498.9, "PBEsol": 480.8, "LDA": 504.1, "HSE06": 507.4}, {"member": "0%", "r²SCAN+rVV10": 449.0, "r²SCAN": 445.9, "PBEsol": 424.9, "LDA": 443.6, "HSE06": 453.4}, {"member": "1%", "r²SCAN+rVV10": 395.4, "r²SCAN": 396.3, "PBEsol": 373.2, "LDA": 388.1, "HSE06": 402.9}, {"member": "2%", "r²SCAN+rVV10": 346.0, "r²SCAN": 350.0, "PBEsol": 325.6, "LDA": 337.2, "HSE06": 355.8}, {"member": "3%", "r²SCAN+rVV10": 300.0, "r²SCAN": 306.4, "PBEsol": 281.4, "LDA": 290.2, "HSE06": 311.8}], "agreement": {"margin": 2.0, "all methods": {"on_each_member's_sign": {"agree": 7, "disagree": 0}, "on_each_pair's_order": {"agree": 21, "disagree": 0}}, "r²SCAN against r²SCAN+rVV10": {"on_each_member's_sign": {"agree": 7, "disagree": 0}, "on_each_pair's_order": {"agree": 21, "disagree": 0}, "mean_difference": -5.43, "mean_absolute_difference_as_percent_of_the_mean_size": 1.9, "mean_absolute_difference_in_changes_between_members_as_percent_of_their_mean_size": 9.2}, "PBEsol against r²SCAN+rVV10": {"on_each_member's_sign": {"agree": 7, "disagree": 0}, "on_each_pair's_order": {"agree": 21, "disagree": 0}, "mean_difference": -25.1, "mean_absolute_difference_as_percent_of_the_mean_size": 5.6, "mean_absolute_difference_in_changes_between_members_as_percent_of_their_mean_size": 4.9}, "LDA against r²SCAN+rVV10": {"on_each_member's_sign": {"agree": 7, "disagree": 0}, "on_each_pair's_order": {"agree": 21, "disagree": 0}, "mean_difference": -5.53, "mean_absolute_difference_as_percent_of_the_mean_size": 1.2, "mean_absolute_difference_in_changes_between_members_as_percent_of_their_mean_size": 2.8}, "HSE06 against r²SCAN+rVV10": {"on_each_member's_sign": {"agree": 7, "disagree": 0}, "on_each_pair's_order": {"agree": 21, "disagree": 0}, "mean_difference": 1.64, "mean_absolute_difference_as_percent_of_the_mean_size": 1.8, "mean_absolute_difference_in_changes_between_members_as_percent_of_their_mean_size": 8.4}}}, {"quantity": "the barrier on the lowest free path found, in meV per formula unit", "methods_and_checks": ["DFT, from structures that the learned potential PET-MAD proposed. Each semilocal functional has its own relaxations, and any other method is a single point on those of r²SCAN+rVV10. A film is a bulk cell, strained from its own composition's stress-free wurtzite phase. A barrier is its top over the starting state, so it leaves out the larger climb from any lower structure on the way. On a free path the rows of atoms needn't reverse in step, so its barrier depends on the cell's size. The main method is r²SCAN+rVV10. The other methods have only the saddle that is highest in the main one. Barriers have no measured values. The nearest checks against measurements follow, for r²SCAN+rVV10. The steepest slope of a uniform reversal's energy against its polarisation, in stress-free cells, against alloy films' coercive fields: 4.0 times as large on 9 values (mark 50%). This missed our marks. In clamped AlScN it's 6 times. Films switch by nuclei and moving walls. That slope's relative changes, against those of coercive fields: the changes are 39% off; 12 of 14 go the right way. This met our marks."], "members": [{"member": "-3%", "r²SCAN+rVV10": 116.5, "r²SCAN": 109.3, "PBEsol": 108.2, "LDA": 115.9, "HSE06": 106.0}, {"member": "-2%", "r²SCAN+rVV10": 115.5, "r²SCAN": 108.6, "PBEsol": 106.9, "LDA": 114.7, "HSE06": 105.8}, {"member": "-1%", "r²SCAN+rVV10": 109.9, "r²SCAN": 103.6, "PBEsol": 102.3, "LDA": 109.5, "HSE06": 101.0}, {"member": "0%", "r²SCAN+rVV10": 104.6, "r²SCAN": 98.9, "PBEsol": 97.5, "LDA": 104.1, "HSE06": 96.7}, {"member": "1%", "r²SCAN+rVV10": 99.1, "r²SCAN": 94.0, "PBEsol": 92.4, "LDA": 98.4, "HSE06": 92.2}, {"member": "2%", "r²SCAN+rVV10": 91.8, "r²SCAN": 87.8, "PBEsol": 85.8, "LDA": 90.8, "HSE06": 87.0}, {"member": "3%", "r²SCAN+rVV10": 85.7, "r²SCAN": 82.0, "PBEsol": 80.2, "LDA": 85.0, "HSE06": 81.1}], "agreement": {"margin": 2.0, "all methods": {"on_each_member's_sign": {"agree": 7, "disagree": 0}, "on_each_pair's_order": {"agree": 20, "disagree": 0, "too_close_to_tell": 1}}, "r²SCAN against r²SCAN+rVV10": {"on_each_member's_sign": {"agree": 7, "disagree": 0}, "on_each_pair's_order": {"agree": 20, "disagree": 0, "too_close_to_tell": 1}, "mean_difference": -5.56, "mean_absolute_difference_as_percent_of_the_mean_size": 5.4, "mean_absolute_difference_in_changes_between_members_as_percent_of_their_mean_size": 11.6}, "PBEsol against r²SCAN+rVV10": {"on_each_member's_sign": {"agree": 7, "disagree": 0}, "on_each_pair's_order": {"agree": 20, "disagree": 0, "too_close_to_tell": 1}, "mean_difference": -7.11, "mean_absolute_difference_as_percent_of_the_mean_size": 6.9, "mean_absolute_difference_in_changes_between_members_as_percent_of_their_mean_size": 9.8}, "LDA against r²SCAN+rVV10": {"on_each_member's_sign": {"agree": 7, "disagree": 0}, "on_each_pair's_order": {"agree": 20, "disagree": 0, "too_close_to_tell": 1}, "mean_difference": -0.671, "mean_absolute_difference_as_percent_of_the_mean_size": 0.6, "mean_absolute_difference_in_changes_between_members_as_percent_of_their_mean_size": 1.7}, "HSE06 against r²SCAN+rVV10": {"on_each_member's_sign": {"agree": 7, "disagree": 0}, "on_each_pair's_order": {"agree": 20, "disagree": 0, "too_close_to_tell": 1}, "mean_difference": -7.61, "mean_absolute_difference_as_percent_of_the_mean_size": 7.4, "mean_absolute_difference_in_changes_between_members_as_percent_of_their_mean_size": 19.6}}}, {"quantity": "the polarisation that reverses by the layered hexagonal structure, in μC/cm²", "methods_and_checks": ["DFT, from structures that the learned potential PET-MAD proposed. Each semilocal functional has its own relaxations, and any other method is a single point on those of r²SCAN+rVV10. A film is a bulk cell, strained from its own composition's stress-free wurtzite phase. The nearest checks against measurements follow, for r²SCAN+rVV10. The polarisation, against the remanent one of AlScN, AlBN, AlYN, AlGdN, GaScN and ZnMgO films: 7% off on 15 values (mark 10%); the changes are 37% off; 6 of 6 go the right way. This met our marks."], "members": [{"member": "-3%", "r²SCAN+rVV10": 139.8, "r²SCAN": 138.9, "PBEsol": 139.6, "LDA": 142.6}, {"member": "-2%", "r²SCAN+rVV10": 135.2, "r²SCAN": 134.4, "PBEsol": 135.0, "LDA": 137.8}, {"member": "-1%", "r²SCAN+rVV10": 130.6, "r²SCAN": 130.0, "PBEsol": 130.5, "LDA": 133.1}, {"member": "0%", "r²SCAN+rVV10": 126.2, "r²SCAN": 125.7, "PBEsol": 126.1, "LDA": 128.5}, {"member": "1%", "r²SCAN+rVV10": 121.8, "r²SCAN": 121.5, "PBEsol": 121.8, "LDA": 124.0}, {"member": "2%", "r²SCAN+rVV10": 117.4, "r²SCAN": 117.3, "PBEsol": 117.5, "LDA": 119.5}, {"member": "3%", "r²SCAN+rVV10": 113.2, "r²SCAN": 113.3, "PBEsol": 113.2, "LDA": 115.0}], "agreement": {"margin": 0.3, "all methods": {"on_each_member's_sign": {"agree": 7, "disagree": 0}, "on_each_pair's_order": {"agree": 21, "disagree": 0}}, "r²SCAN against r²SCAN+rVV10": {"on_each_member's_sign": {"agree": 7, "disagree": 0}, "on_each_pair's_order": {"agree": 21, "disagree": 0}, "mean_difference": -0.443, "mean_absolute_difference_as_percent_of_the_mean_size": 0.4, "mean_absolute_difference_in_changes_between_members_as_percent_of_their_mean_size": 3.8}, "PBEsol against r²SCAN+rVV10": {"on_each_member's_sign": {"agree": 7, "disagree": 0}, "on_each_pair's_order": {"agree": 21, "disagree": 0}, "mean_difference": -0.0714, "mean_absolute_difference_as_percent_of_the_mean_size": 0.1, "mean_absolute_difference_in_changes_between_members_as_percent_of_their_mean_size": 1.1}, "LDA against r²SCAN+rVV10": {"on_each_member's_sign": {"agree": 7, "disagree": 0}, "on_each_pair's_order": {"agree": 21, "disagree": 0}, "mean_difference": 2.33, "mean_absolute_difference_as_percent_of_the_mean_size": 1.8, "mean_absolute_difference_in_changes_between_members_as_percent_of_their_mean_size": 3.5}}}]}